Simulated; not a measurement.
{"material": "amorphous Hf₅₃Sr₄₇ oxide", "nominal_atomic_percent": {"Hf": 20.95, "O": 60.47, "Sr": 18.58}, "how_its_cells_were_made": "The learned potential PET-MAD-S 1.6 cooled 6 melts of about 100 atoms (starting temperature 4300 to 4500 K) at 94 to 300 K/ps, with its pressure corrected to DFT's, to 45% of their starting temperature, and then to 300 K in a few ps. VASP, in r²SCAN+rVV10 without spin, then relaxed each glass's atoms and volume at 0 K. Springs kept the hot anions from pairing. So fast a quench leaves more disorder than a real glass has, and the composition may really crystallise or unmix.", "cell": "Number 4 of 6. One cell's values scatter about the glass's.", "atoms_in_the_cell": {"Hf": 21, "O": 61, "Sr": 19}, "structure": {"method": "A learned potential's quench, last relaxed in r²SCAN+rVV10 by our DFT code.", "cubic_cell_side_angstrom": 11.623, "positions_angstrom": {"Hf": [[4.25, 4.38, 0.24], [9.35, 8.72, 3.75], [7.11, 4.11, 6.9], [4.47, 2.67, 4.77], [9.83, 5.15, 4.95], [0.12, 8.47, 9.67], [5.06, 9.83, 8.92], [4.05, 5.75, 5.5], [6.72, 2.15, 1.34], [7.0, 0.12, 10.58], [8.13, 8.92, 9.61], [3.35, 10.89, 5.43], [8.29, 2.23, 4.43], [9.46, 5.99, 7.97], [4.64, 2.24, 9.66], [2.87, 7.95, 8.31], [3.71, 8.28, 3.5], [9.84, 7.31, 0.96], [0.8, 9.6, 3.02], [10.24, 3.6, 2.21], [10.23, 11.44, 9.75]], "O": [[9.92, 9.43, 8.87], [10.79, 6.77, 9.14], [8.29, 5.87, 6.22], [4.79, 0.72, 5.54], [4.14, 4.24, 9.83], [7.94, 7.22, 8.59], [6.26, 0.15, 0.89], [7.02, 9.9, 8.07], [10.0, 1.79, 3.36], [4.75, 4.57, 4.0], [3.18, 2.1, 3.36], [1.12, 8.83, 7.83], [0.38, 3.13, 1.43], [2.62, 5.25, 0.79], [8.62, 4.26, 3.51], [11.33, 4.18, 3.91], [11.5, 7.7, 11.5], [10.93, 5.26, 6.7], [11.03, 0.47, 8.04], [4.33, 10.32, 3.65], [2.75, 6.42, 7.01], [10.59, 1.19, 11.09], [8.33, 0.58, 5.52], [10.34, 6.96, 4.41], [8.64, 2.59, 1.19], [11.03, 9.68, 4.57], [6.72, 1.58, 3.26], [8.46, 7.81, 11.28], [2.15, 9.31, 4.64], [3.88, 2.21, 11.6], [1.01, 11.42, 2.36], [8.68, 10.6, 11.01], [3.25, 3.72, 5.93], [6.48, 2.89, 5.48], [6.64, 2.15, 10.86], [1.93, 7.1, 9.78], [5.65, 5.46, 6.83], [5.01, 7.44, 4.88], [8.42, 10.23, 2.71], [6.05, 2.99, 8.24], [2.62, 6.54, 4.19], [8.98, 3.33, 6.02], [6.3, 9.64, 10.54], [5.0, 7.93, 2.06], [8.38, 7.43, 2.42], [5.36, 0.27, 9.31], [2.88, 1.83, 8.93], [8.18, 9.15, 5.27], [0.34, 10.44, 10.22], [10.12, 5.31, 0.98], [2.26, 8.63, 2.05], [4.94, 7.82, 8.54], [8.4, 0.85, 9.2], [5.31, 6.01, 0.01], [1.82, 0.36, 5.81], [3.29, 9.53, 9.79], [8.53, 4.38, 8.58], [0.26, 3.59, 9.49], [3.85, 9.99, 7.16], [10.76, 8.84, 2.09], [5.67, 3.77, 1.55]], "Sr": [[6.42, 5.84, 2.63], [0.51, 5.39, 11.06], [6.69, 0.81, 7.24], [0.79, 1.57, 3.99], [6.92, 9.12, 1.2], [9.82, 10.55, 6.49], [6.02, 5.82, 9.41], [6.7, 7.81, 6.53], [10.0, 11.62, 1.57], [9.04, 2.97, 10.49], [3.4, 7.7, 0.15], [3.65, 0.32, 1.8], [2.03, 4.5, 2.98], [1.77, 11.32, 8.28], [2.29, 4.2, 8.15], [6.71, 10.9, 4.17], [1.21, 1.99, 11.05], [10.7, 2.77, 7.58], [0.77, 7.44, 5.7]]}}, "density": {"method": "The volume that VASP's r²SCAN+rVV10 gave after the learned potential's quench.", "known_error": "It was 4% from the measured density (root mean square) in 45 oxide glasses and dense films.", "g_per_cm3": 6.76}, "thermal_conductivity": {"method": "Calculated by the harmonic theory of Allen and Feldman, in r²SCAN+rVV10 without spin, by our plane-wave PAW DFT code. That relaxed the cell's atoms again at its volume, to 0.003 eV/Å, and found its force constants by perturbation theory, at 500 eV and Γ. They were interpolated to 4×4×4 wavevectors, with the long-ranged forces of the Born charges. A mode's diffusivity sums its couplings to the others by the heat flux, and we gave that sum's delta function a Gaussian's standard deviation of 0.91 meV, which is four spacings of the lower half of the modes. The modes have Bose–Einstein statistics, and the structure is frozen at every temperature. Anharmonicity, the long free paths of sound waves, any electrons' heat and a film's interfaces are left out.", "known_error": "It usually reads low, and it failed its check on films. For about 55 bulk oxide glasses at room temperature, it gave a median 0.8 of the measured value, and 0.65 to 1.1 for eight in ten. About a quarter of those were measured as diffusivities, which we multiplied by our own heat capacities. For 19 oxide and nitride films the median was 0.8 too, but that range was 0.5 to 1.6, and it predicted the changes between one laboratory's films no better than assuming none. In–Zn and In–Ga–Zn oxides read 0.45 to 0.75, and no oxide of Hf or Zr could be checked. Other temperatures are nearly unchecked, and the cold values can be much lower still, as Si₃N₄'s was at 100 K.", "at_300_k_w_per_m_k": 0.64, "along_x_y_and_z_at_300_k_w_per_m_k": [0.623, 0.645, 0.654], "by_temperature_w_per_m_k": {"100 K": 0.369, "150 K": 0.477, "200 K": 0.553, "250 K": 0.605, "300 K": 0.64, "400 K": 0.683, "500 K": 0.706, "600 K": 0.72}}, "dielectric_response": {"method": "Perturbation theory in r²SCAN+rVV10 by our DFT code, on a shifted 2×2×2 mesh, with the ions' part from the harmonic modes at Γ. One soft mode can dominate that part in a cell.", "known_error": "These weren't themselves checked against measurements. In 356 oxide cells both constants were a median 2% above those of a method in VASP, whose static constant erred by about 25% against measured oxides. That one was 1.6 to 1.8 times too high for five of nine films with much La or Zr, and only 0.4 to 0.6 of the four highest measured constants, those of Nb₂O₅, SrTa₂O₆, LaLuO₃ and a bismuth borate.", "electronic_dielectric_constant": 3.56, "static_dielectric_constant": 14.0, "mean_born_charges_e": {"Hf": 4.43, "O": -2.31, "Sr": 2.51}}, "notes_on_the_results": {"remarks": ["1 of the 6 melts showed Bragg peaks at first, and ended amorphous only when cooled again, faster."]}, "run_times": ["r²SCAN+rVV10 relaxation, perturbation theory with a field and Allen–Feldman sums in our DFT code (101 atoms): 924 s on 16 vCPUs (AMD EPYC)."]}